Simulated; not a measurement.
{"material": "amorphous Si₂Ta₂O₉ on monolayer MoS₂", "family": "amorphous insulators on monolayer channels", "design": {"channel": "MoS2", "host": "Si", "guest": "Ta", "share": 0.5, "nitrogen": 0}, "what": "one periodic stack of amorphous Si₂Ta₂O₉ and monolayer MoS₂, with two interfaces", "formula": "Mo12Ta18H8O85S24Si18", "method": "A stack is periodic, with one perfect trigonal prismatic sheet of 12 formula units between the two faces of a film of the insulator. The film was melted and quenched alone by the learned potential PET-MAD, with every mass set to 25 u, and four hydrogens on each face, which extra anions balance (two H₂O in an oxide). Restraints kept it within 21 Å, the anions apart, and each hydrogen on an anion near its face. That potential, with D3's dispersion, laid the sheet on the film and set the stack's height. Then r²SCAN+rVV10 relaxed its atoms for up to about eight steps at Γ, and r²SCAN at one other k-point lined up the sheet and the film's middle by the potentials at their atoms. The insulator's edges are medians over 6 cells of the glass alone, which PET-MAD quenched and r²SCAN relaxed. They are from PBE0 with 1/ε∞ of exact exchange, in one snapshot of PET-MAD's zero-point and 300 K vibrations. The sheet is cut from the 2H crystal, as r²SCAN+rVV10 relaxes that. Its edges are the free sheet's in HSE06, each moved as spin–orbit coupling moves r²SCAN's. The code is our DFT code, but for the crystal, the spin–orbit shifts and the glass's ε∞, which are VASP's.", "check_against_measurements": {"summary": "This method failed its check, against 20 barriers for holes by photoemission on MoS₂ and WS₂ of one or more layers. A change of insulator was 1.31 eV off (root mean square), where 0.5 was allowed and predicting no change gives 1.28. The values were 1.0 eV off, and the worst, one each of TiO₂ and ZnO, 2.5 eV. Three changes of channel on silica were 0.95 eV off, against 0.57. Six conduction edges by internal photoemission were from 0.4 eV too low to 1.4 eV too high. These figures are from before hydrogen was tethered to the anions in the melt. The channel's gap, which the barrier for electrons subtracts, is unchecked, as are the density, the permittivity and the bonds.", "properties": {}}, "caveats": ["The barriers rest on the dipoles of the film's faces, which the potential and the assumed amount of hydrogen set, and the standard errors leave that out. The potential feels no long-range field, and nothing keeps a film unpolarised. So a stack's barriers are for the film's middle, between faces whose own can differ by 2 eV. An insulator that is grown on a sheet may meet it quite differently, and its screening of the sheet's gap isn't included.", "A stack has a gap if r²SCAN gives it over 0.3 eV at its one k-point. The others are averaged in, and the mean is unsound if they are the majority.", "By our own rule, a cell is partly crystallised if its cations' strongest Bragg peak is over half a perfect crystal's. Glassy ones have 0.15 to 0.4 of it, and some lie between.", "The hybrid's gaps of these glasses can miss those of real films by about 2 eV either way. Silica's is 9.9 eV against a measured 8.9 (Afanas'ev and Stesmans, 2000).", "The quick quench leaves defects in some films, such as molecules of water, or silicon with under four anions."], "against_photoemission": "This very pair wasn't compared. In the check's SiO₂ on monolayer MoS₂, the insulator's conduction edge over the channel's valence edge is 1.41 eV above one group's measured value. In the check's SiO₂ on multilayer MoS₂, the insulator's conduction edge over the channel's valence edge is 0.97 eV above one group's measured value. This design may miss by another amount.", "this_stack": {"electron_barrier_ev": 1.119, "hole_barrier_ev": 3.55, "r2scan_gap_at_one_k_point_ev": 2.111}, "mean_of_all_stacks": {"electron_barrier_ev": 1.245, "hole_barrier_ev": 3.424, "percent_with_a_gap": 100.0}, "partly_crystallised": false, "strongest_bragg_peak_of_the_cations": 0.238, "closest_pair_across_without_hydrogen": {"atoms": "S–O", "angstrom": 3.01}, "hydrogens_on_no_anion": 0, "oxygens_with_two_or_more_hydrogens": 1, "silicons_with_under_four_anions": 0, "quench_ps": 13.8, "structure_from_learned_potential": {"lattice_angstrom": [[11.0, 0.0, 0.0], [-5.5, 9.526, 0.0], [0.0, 0.0, 27.025]], "sites_fractional": [["Mo", 0.175, 0.6696, 0.0468], ["S", 0.8422, 0.3374, 0.9887], ["S", 0.8412, 0.3365, 0.104], ["Mo", 0.3417, 0.0034, 0.0465], ["S", 0.0086, 0.6689, 0.9889], ["S", 0.008, 0.6703, 0.1039], ["Mo", 0.1756, 0.1698, 0.0459], ["S", 0.842, 0.8354, 0.9884], ["S", 0.8434, 0.8376, 0.1032], ["Mo", 0.3418, 0.5029, 0.0469], ["S", 0.0093, 0.1714, 0.9883], ["S", 0.0086, 0.1701, 0.1027], ["Mo", 0.5085, 0.8367, 0.0462], ["S", 0.1741, 0.5014, 0.99], ["S", 0.1745, 0.5029, 0.1044], ["Mo", 0.5085, 0.3363, 0.0464], ["S", 0.1757, 0.0028, 0.9886], ["S", 0.1747, 0.0031, 0.1036], ["Mo", 0.6754, 0.6697, 0.0464], ["S", 0.3428, 0.3375, 0.9889], ["S", 0.3419, 0.336, 0.104], ["Mo", 0.8428, 0.0033, 0.0453], ["S", 0.508, 0.6694, 0.989], ["S", 0.5089, 0.6711, 0.1041], ["Mo", 0.6753, 0.1706, 0.046], ["S", 0.3416, 0.8369, 0.9892], ["S", 0.3425, 0.8375, 0.1041], ["Mo", 0.8418, 0.5028, 0.0465], ["S", 0.5077, 0.1699, 0.9888], ["S", 0.5086, 0.17, 0.1038], ["Mo", 0.009, 0.8363, 0.0459], ["S", 0.6751, 0.5027, 0.989], ["S", 0.6752, 0.503, 0.104], ["Mo", 0.0076, 0.3364, 0.0465], ["S", 0.6749, 0.0034, 0.9883], ["S", 0.6773, 0.0045, 0.1027], ["O", 0.3858, 0.6732, 0.6366], ["O", 0.1522, 0.0429, 0.5696], ["O", 0.1973, 0.7563, 0.6718], ["O", 0.4811, 0.1818, 0.3176], ["O", 0.9721, 0.116, 0.21], ["O", 0.2478, 0.6968, 0.3403], ["O", 0.3605, 0.3572, 0.7196], ["Si", 0.3103, 0.2254, 0.7582], ["Si", 0.9758, 0.5745, 0.7908], ["O", 0.0168, 0.4423, 0.6678], ["O", 0.0081, 0.3172, 0.5726], ["O", 0.6807, 0.5388, 0.5552], ["O", 0.5717, 0.9485, 0.5715], ["O", 0.4722, 0.4685, 0.4363], ["Ta", 0.6084, 0.0742, 0.6212], ["O", 0.2086, 0.4006, 0.6521], ["Si", 0.5217, 0.7521, 0.7938], ["Si", 0.1467, 0.0728, 0.6281], ["O", 0.9381, 0.6298, 0.5224], ["O", 0.5149, 0.7938, 0.7351], ["O", 0.0655, 0.3227, 0.3212], ["Ta", 0.9624, 0.4773, 0.54], ["O", 0.5341, 0.6036, 0.2276], ["O", 0.1644, 0.7498, 0.4223], ["Ta", 0.2144, 0.9459, 0.4216], ["O", 0.4172, 0.3503, 0.2637], ["O", 0.2088, 0.0374, 0.3628], ["O", 0.9496, 0.2249, 0.7792], ["O", 0.2442, 0.2913, 0.3752], ["Si", 0.9214, 0.9676, 0.4113], ["Ta", 0.6643, 0.8421, 0.5435], ["Si", 0.069, 0.2374, 0.819], ["O", 0.1474, 0.2185, 0.5079], ["Ta", 0.1924, 0.6044, 0.6451], ["Si", 0.6653, 0.7551, 0.2469], ["Si", 0.1496, 0.1415, 0.3458], ["O", 0.7952, 0.1679, 0.6448], ["O", 0.4945, 0.7079, 0.387], ["O", 0.5642, 0.9976, 0.2061], ["Ta", 0.8123, 0.5966, 0.3002], ["O", 0.7722, 0.2071, 0.8487], ["Ta", 0.9662, 0.1936, 0.5043], ["Si", 0.3944, 0.4834, 0.2552], ["O", 0.6611, 0.7412, 0.8037], ["O", 0.1868, 0.2168, 0.7924], ["O", 0.3162, 0.9027, 0.7557], ["Ta", 0.9954, 0.2728, 0.6387], ["O", 0.6419, 0.2966, 0.3958], ["O", 0.6063, 0.8378, 0.4767], ["O", 0.7294, 0.6008, 0.7286], ["O", 0.2605, 0.0555, 0.4812], ["O", 0.2441, 0.0751, 0.7314], ["O", 0.8808, 0.6301, 0.8201], ["O", 0.673, 0.4223, 0.2796], ["O", 0.9575, 0.5668, 0.288], ["O", 0.9494, 0.3406, 0.2468], ["Si", 0.1604, 0.62, 0.3894], ["O", 0.798, 0.73, 0.2602], ["O", 0.4481, 0.2546, 0.7897], ["O", 0.7545, 0.6045, 0.4598], ["O", 0.4973, 0.6571, 0.5514], ["O", 0.0332, 0.6769, 0.7434], ["O", 0.5467, 0.1905, 0.5964], ["O", 0.9189, 0.0887, 0.4471], ["Ta", 0.3683, 0.4884, 0.3844], ["O", 0.4759, 0.4955, 0.6337], ["Si", 0.2401, 0.1457, 0.5243], ["O", 0.2341, 0.5313, 0.4121], ["Ta", 0.4251, 0.7658, 0.3058], ["O", 0.7638, 0.2268, 0.3314], ["Si", 0.6185, 0.8442, 0.4162], ["O", 0.4083, 0.0221, 0.4074], ["Si", 0.5084, 0.6486, 0.612], ["O", 0.1482, 0.3919, 0.8445], ["O", 0.9611, 0.3643, 0.4864], ["O", 0.8304, 0.0526, 0.5418], ["O", 0.7215, 0.8777, 0.2051], ["Si", 0.8138, 0.2452, 0.7903], ["O", 0.9792, 0.8744, 0.7499], ["O", 0.2869, 0.64, 0.8932], ["O", 0.7828, 0.587, 0.3673], ["O", 0.1498, 0.164, 0.287], ["O", 0.4957, 0.9602, 0.3151], ["O", 0.9852, 0.0545, 0.361], ["Ta", 0.6368, 0.4542, 0.4163], ["O", 0.3725, 0.7428, 0.2437], ["Ta", 0.5699, 0.1053, 0.3638], ["O", 0.3734, 0.5394, 0.3102], ["O", 0.8695, 0.4095, 0.7793], ["O", 0.8118, 0.7992, 0.5279], ["O", 0.0027, 0.4967, 0.3756], ["O", 0.7631, 0.8438, 0.4036], ["O", 0.1148, 0.5995, 0.8201], ["Si", 0.8003, 0.6512, 0.5159], ["Si", 0.5141, 0.3343, 0.3044], ["Si", 0.23, 0.5609, 0.8406], ["O", 0.2955, 0.2159, 0.6388], ["O", 0.3741, 0.6144, 0.8085], ["Ta", 0.075, 0.2669, 0.2518], ["O", 0.5336, 0.8982, 0.8151], ["O", 0.1256, 0.5921, 0.5803], ["O", 0.0296, 0.1199, 0.641], ["O", 0.6158, 0.3384, 0.483], ["Ta", 0.5045, 0.9593, 0.7496], ["O", 0.2455, 0.4145, 0.2251], ["O", 0.6628, 0.7876, 0.6158], ["O", 0.6169, 0.7965, 0.2966], ["O", 0.9942, 0.1164, 0.8609], ["Ta", 0.587, 0.343, 0.5479], ["Ta", 0.1419, 0.8738, 0.7198], ["Si", 0.3392, 0.3693, 0.6612], ["O", 0.1104, 0.9298, 0.6559], ["O", 0.0207, 0.9109, 0.4326], ["O", 0.6338, 0.9928, 0.399], ["Ta", 0.8121, 0.7188, 0.7758], ["O", 0.5203, 0.4313, 0.3522], ["O", 0.7897, 0.3723, 0.5663], ["O", 0.5054, 0.9907, 0.677], ["Ta", 0.9332, 0.3808, 0.316], ["O", 0.674, 0.1413, 0.7579], ["O", 0.3916, 0.2739, 0.5418], ["H", 0.5809, 0.0527, 0.2358], ["H", 0.8847, 0.0245, 0.2074], ["H", 0.6654, 0.927, 0.2042], ["H", 0.4776, 0.9095, 0.2139], ["H", 0.684, 0.1217, 0.8539], ["H", 0.2197, 0.6511, 0.9125], ["H", 0.5329, 0.3397, 0.7808], ["H", 0.9132, 0.114, 0.8756]]}, "structure_after_r2scan": {"lattice_angstrom": [[11.0, 0.0, 0.0], [-5.5, 9.526, 0.0], [0.0, 0.0, 27.025]], "sites_fractional": [["Mo", 0.1977, 0.6861, 0.0456], ["S", 0.8644, 0.3536, 0.9874], ["S", 0.8637, 0.3528, 0.1033], ["Mo", 0.3646, 0.0201, 0.0453], ["S", 0.0314, 0.6859, 0.9875], ["S", 0.0312, 0.6868, 0.1031], ["Mo", 0.1985, 0.1868, 0.0446], ["S", 0.8645, 0.8524, 0.9871], ["S", 0.8656, 0.8537, 0.1028], ["Mo", 0.3646, 0.5197, 0.0455], ["S", 0.031, 0.1873, 0.9871], ["S", 0.0322, 0.1865, 0.102], ["Mo", 0.5315, 0.853, 0.0452], ["S", 0.1964, 0.5177, 0.9886], ["S", 0.1974, 0.5193, 0.1036], ["Mo", 0.5314, 0.3533, 0.0453], ["S", 0.1983, 0.0197, 0.9871], ["S", 0.1979, 0.0203, 0.1028], ["Mo", 0.6979, 0.6867, 0.0454], ["S", 0.3655, 0.3543, 0.9873], ["S", 0.3644, 0.3526, 0.1031], ["Mo", 0.8651, 0.0197, 0.0447], ["S", 0.5311, 0.6861, 0.9876], ["S", 0.5312, 0.6867, 0.1032], ["Mo", 0.6979, 0.1867, 0.0451], ["S", 0.3646, 0.8533, 0.9878], ["S", 0.3646, 0.8531, 0.103], ["Mo", 0.8645, 0.5198, 0.0454], ["S", 0.5312, 0.1867, 0.9874], ["S", 0.5314, 0.1866, 0.103], ["Mo", 0.0316, 0.8532, 0.045], ["S", 0.6981, 0.5201, 0.9876], ["S", 0.6978, 0.52, 0.1032], ["Mo", 0.0302, 0.3527, 0.0455], ["S", 0.6977, 0.0197, 0.9871], ["S", 0.6996, 0.0205, 0.1023], ["O", 0.3818, 0.6586, 0.6376], ["O", 0.147, 0.0347, 0.5674], ["O", 0.195, 0.7468, 0.6733], ["O", 0.4717, 0.1785, 0.3179], ["O", 0.9604, 0.112, 0.2094], ["O", 0.2402, 0.6915, 0.342], ["O", 0.3647, 0.3475, 0.7168], ["Si", 0.3061, 0.2136, 0.7549], ["Si", 0.9723, 0.5736, 0.7943], ["O", 0.0171, 0.4318, 0.6703], ["O", 0.9998, 0.3109, 0.5738], ["O", 0.6747, 0.5408, 0.5543], ["O", 0.5641, 0.9365, 0.5779], ["O", 0.462, 0.4594, 0.4368], ["Ta", 0.6014, 0.0732, 0.6235], ["O", 0.204, 0.3859, 0.6512], ["Si", 0.5084, 0.756, 0.7906], ["Si", 0.1399, 0.0598, 0.6263], ["O", 0.9333, 0.6299, 0.5223], ["O", 0.5086, 0.813, 0.7336], ["O", 0.0546, 0.3171, 0.3211], ["Ta", 0.9557, 0.4775, 0.5421], ["O", 0.5237, 0.5986, 0.229], ["O", 0.1532, 0.7422, 0.4236], ["Ta", 0.2026, 0.9395, 0.4211], ["O", 0.4069, 0.3455, 0.2648], ["O", 0.1954, 0.0292, 0.3621], ["O", 0.9585, 0.2247, 0.7831], ["O", 0.2339, 0.2849, 0.3751], ["Si", 0.9105, 0.9641, 0.4117], ["Ta", 0.6566, 0.8373, 0.5443], ["Si", 0.0837, 0.244, 0.8217], ["O", 0.136, 0.2134, 0.5085], ["Ta", 0.1888, 0.5941, 0.6467], ["Si", 0.6553, 0.7503, 0.2477], ["Si", 0.1382, 0.1357, 0.3455], ["O", 0.7891, 0.1606, 0.6457], ["O", 0.484, 0.7001, 0.3881], ["O", 0.5476, 0.9858, 0.2032], ["Ta", 0.8062, 0.5932, 0.3], ["O", 0.7865, 0.2197, 0.8532], ["Ta", 0.9552, 0.1904, 0.5047], ["Si", 0.3835, 0.478, 0.256], ["O", 0.6453, 0.7397, 0.7995], ["O", 0.2094, 0.2368, 0.794], ["O", 0.3025, 0.9072, 0.7564], ["Ta", 0.9894, 0.2617, 0.6392], ["O", 0.625, 0.2862, 0.398], ["O", 0.5955, 0.8344, 0.4777], ["O", 0.711, 0.578, 0.7304], ["O", 0.2527, 0.056, 0.4789], ["O", 0.2103, 0.0643, 0.7294], ["O", 0.8708, 0.6273, 0.8198], ["O", 0.6655, 0.4189, 0.2799], ["O", 0.9507, 0.5622, 0.2884], ["O", 0.9367, 0.3344, 0.2476], ["Si", 0.1509, 0.6136, 0.3907], ["O", 0.7883, 0.7267, 0.2611], ["O", 0.444, 0.2086, 0.7768], ["O", 0.747, 0.6021, 0.4592], ["O", 0.4859, 0.6511, 0.55], ["O", 0.035, 0.6706, 0.7457], ["O", 0.5427, 0.1861, 0.5937], ["O", 0.9082, 0.0849, 0.4475], ["Ta", 0.3588, 0.4828, 0.3851], ["O", 0.4687, 0.4781, 0.6289], ["Si", 0.2323, 0.1431, 0.5231], ["O", 0.2241, 0.5244, 0.4135], ["Ta", 0.4156, 0.7613, 0.3064], ["O", 0.7525, 0.2221, 0.3333], ["Si", 0.6069, 0.8374, 0.4171], ["O", 0.3954, 0.0143, 0.4063], ["Si", 0.5002, 0.6338, 0.6098], ["O", 0.1515, 0.3972, 0.8478], ["O", 0.9477, 0.3601, 0.4886], ["O", 0.8176, 0.0493, 0.542], ["O", 0.7099, 0.8719, 0.2058], ["Si", 0.8228, 0.2459, 0.7944], ["O", 0.958, 0.8534, 0.7452], ["O", 0.3115, 0.6531, 0.89], ["O", 0.7748, 0.5771, 0.3671], ["O", 0.1383, 0.1587, 0.2868], ["O", 0.4847, 0.9566, 0.3134], ["O", 0.9737, 0.0499, 0.361], ["Ta", 0.6283, 0.4493, 0.4166], ["O", 0.3595, 0.7315, 0.2449], ["Ta", 0.5581, 0.0987, 0.3633], ["O", 0.3631, 0.5332, 0.3114], ["O", 0.8739, 0.4083, 0.7816], ["O", 0.8063, 0.7995, 0.5262], ["O", 0.9933, 0.4905, 0.3765], ["O", 0.7525, 0.8394, 0.4043], ["O", 0.1061, 0.601, 0.8277], ["Si", 0.7952, 0.6507, 0.515], ["Si", 0.5067, 0.332, 0.3047], ["Si", 0.2293, 0.5659, 0.8413], ["O", 0.2903, 0.2005, 0.6376], ["O", 0.3574, 0.6158, 0.8009], ["Ta", 0.0639, 0.2617, 0.2513], ["O", 0.516, 0.8962, 0.816], ["O", 0.1198, 0.5875, 0.5825], ["O", 0.0234, 0.1081, 0.6389], ["O", 0.6159, 0.3389, 0.4854], ["Ta", 0.4964, 0.975, 0.7535], ["O", 0.2355, 0.4102, 0.2257], ["O", 0.657, 0.769, 0.6139], ["O", 0.6063, 0.7911, 0.2977], ["O", 0.0205, 0.1192, 0.8623], ["Ta", 0.5794, 0.3441, 0.5492], ["Ta", 0.1299, 0.8628, 0.7188], ["Si", 0.3343, 0.3549, 0.6589], ["O", 0.1041, 0.9147, 0.6527], ["O", 0.0099, 0.9068, 0.4325], ["O", 0.619, 0.9836, 0.3987], ["Ta", 0.7935, 0.7063, 0.7748], ["O", 0.513, 0.429, 0.3526], ["O", 0.7865, 0.3808, 0.571], ["O", 0.4994, 0.0095, 0.6809], ["Ta", 0.9224, 0.3753, 0.3166], ["O", 0.6819, 0.142, 0.7625], ["O", 0.3835, 0.272, 0.5404], ["H", 0.561, 0.0425, 0.2323], ["H", 0.874, 0.0197, 0.207], ["H", 0.6512, 0.9181, 0.2027], ["H", 0.4595, 0.8993, 0.2101], ["H", 0.707, 0.1318, 0.8633], ["H", 0.264, 0.6798, 0.9137], ["H", 0.5306, 0.2974, 0.7769], ["H", 0.98, 0.134, 0.8916]]}, "definitions": "The barrier for holes is the channel's valence edge less the insulator's, and that for electrons is the insulator's conduction edge less the channel's. By our own rule, the glass's valence edge passes over one filled level for every 20 anions, which in oxides usually puts it 0.2 to 0.7 eV under the highest, and with nitrogen can put it further. Its conduction edge passes over up to as many empty levels that are spread over fewer than ten atoms.", "run_times": ["r²SCAN and HSE06 on the channel in our DFT code, 2 runs (3 to 12 atoms): 8 to 30 s each on 16 vCPUs (AMD EPYC, Intel Xeon).", "melt, quench and vibrations of the glass with PET-MAD, 6 runs (104 atoms): 1,718 to 2,191 s each on 4 vCPUs (AMD EPYC).", "r²SCAN relaxation of the glass in our DFT code, 6 runs (104 atoms): 182 to 539 s each on 16 vCPUs (AMD EPYC, Intel Xeon).", "levels of the glass in our DFT code, once with HSE06 and twice with dielectric-dependent PBE0, 6 runs (104 atoms): 229 to 577 s each on 16 vCPUs (AMD EPYC, Intel Xeon).", "melt and quench of the film with PET-MAD, 16 runs (129 atoms): 818 to 2,150 s each on 4 vCPUs (AMD EPYC, Intel Xeon).", "relaxation of the sheet on the film with PET-MAD and D3, 16 runs (165 atoms): 249 to 779 s each on 4 vCPUs (AMD EPYC, Intel Xeon).", "r²SCAN+rVV10 relaxation of the stack in our DFT code, 16 runs (165 atoms): 58 to 163 s each on 16 vCPUs (AMD EPYC, Intel Xeon)."]}